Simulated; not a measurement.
{"formula": "CuTe", "space_group": "Pmmn", "property": "relaxed structure and ground state", "method": {"name": "PBEsol", "program": "dft", "in_general": "The crystal is relaxed with density functional theory in a plane-wave PAW code, using PBEsol, a GGA functional, with spin. DFT starts from a learned potential's guess (PET-MAD or PET-OMat) where that lies near the starting structure, and from the starting structure too where the guess goes far. A few collinear magnetic orders are tried wherever a moment survives, and the relaxation keeps the starting symmetry unless such an order lowers it. All this is at 0 K, for perfectly ordered crystals, without zero-point energy, spin–orbit coupling, a Hubbard U or long-range dispersion forces."}, "values": {"volume_Å3_per_atom": 22.01, "density_g_per_cm3": 7.21, "formation_energy_eV_per_atom": -0.049, "band_gap_eV": 0.0, "magnetic_order": "none"}, "structure": {"origin_choice": 2, "cell": {"a": 3.183, "b": 3.949, "c": 7.005}, "sites": [["Cu", "2a", 0.25, 0.25, 0.037], ["Te", "2b", 0.25, 0.75, 0.2739]], "relaxed_in": "PBEsol", "starting_structure": "a measured one from the Crystallography Open Database", "before_relaxation": {"space_group": "Pmmn", "origin_choice": 2, "cell": {"a": 3.155, "b": 4.092, "c": 6.956}, "sites": [["Cu", "2a", 0.25, 0.25, 0.0473], ["Te", "2b", 0.25, 0.75, 0.2787]]}}, "measured": ["Measured at an unlisted temperature: a = 3.155 Å, b = 4.092 Å and c = 6.956 Å (Pertlik, Mineralogy and Petrology 71, 149, 2001; COD 1526237). The relaxed volume is 1.9% smaller. In the measured cell, the relaxed fractional coordinates put every atom within 0.08 Å of its measured place."], "notes_on_the_results": {"notes": ["Relaxed CuTe: space group Pmmn, 4 atoms in the primitive cell, 22.01 Å³ per atom, 7.21 g/cm³", "Neighbours: Cu has 4 Te (2 at 2.58 and 2 at 2.70 Å) and 6 Cu (4 at 2.59 and 2 at 3.18 Å). Te has 4 Cu (2 at 2.58 and 2 at 2.70 Å) and 2 Te at 3.18 Å.", "The strongest bonds, judged by their lengths, form layers, and the shortest contact between those is Te–Te at 4.06 Å.", "Formation energy: −0.049 eV per atom, from fcc Cu (space group Fm-3m) and trigonal Te (space group P3_121).", "Magnetism: no moments. No lower state came from starting with parallel spins.", "Band gap (PBEsol): none, so it is a metal. The density of states at the Fermi level, averaged over about 0.1 eV, is 0.36 per eV per atom."]}, "run_times": {"this_calculation": ["PBEsol single point, 4 runs (4 atoms): from 4 s (108 k-points, spin-polarised) to 5 s (360 k-points, spin-polarised, light settings) on 4 vCPUs (AMD EPYC), summing to 18 s.", "PBEsol relaxation (4 atoms, 392 k-points, 9 steps): 10 s on 4 vCPUs (AMD EPYC).", "PBEsol relaxation (4 atoms, 2,310 k-points, 6 steps): 8 s on 16 vCPUs (AMD EPYC).", "PBEsol single point with band energies (4 atoms, 504 k-points, bands at 414 k-points): 9 s on 4 vCPUs (AMD EPYC).", "Together these used 4.6 vCPU-minutes."]}}